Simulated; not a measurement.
{"step": "H2O* + O* → 2 OH*", "face": "NiSi(010)", "about": "Part of a network of reactions for the thermal atomic layer deposition of NiSi on itself. The slab was cut from the crystal at rev-vdW-DF2's lattice (a = 5.156, b = 3.364, c = 5.600 Å), and is 6.7 Å thick, with its lowest 40% of atoms held and Ni and Si outermost. In rev-vdW-DF2 its surface energy is 16% above that of the lowest face that was tried, (111), at chemical potentials midway between those of the film's equilibria with its two neighbouring solids. In rev-vdW-DF2's tests of this slab with Cl, CO and an adatom, a finer k-mesh than the energies' moved an energy of adsorption by up to 0.01 eV (0.9%), a wider cell (where the site was the same) by 0.05 eV (3.9%), and more held layers by 0.03 eV (2.3%), where the percentages are of those energies' mean size. Large adsorbates in the wide cell also shift the top atoms sideways, by up to 0.5 Å, which those tests don't cover. ", "method": "Plane-wave PAW DFT in our DFT code. rev-vdW-DF2 made the structures and vibrations, from starts that learned potentials proposed, and r²SCAN+rVV10, optB88-vdW and RPBE are single points on those structures. optB88-vdW is close kin to rev-vdW-DF2, so their agreement shows little, and RPBE has no dispersion, so it binds large fragments too weakly. A star marks what is adsorbed. Each fragment is alone in its cell on a clean face, where a film that grows is crowded and rough. Energies are electronic, with no zero-point energy unless they say so. The slab is Ni40Si40, with its lowest 32 atoms held, in a cell of 1.16 nm² by 22.5 Å, with a dipole correction. Its k-mesh is 2×2 shifted for structures and 3×3 shifted for energies, which are extrapolated from a Gaussian smearing of 0.2 eV. Each energy had a search for lower electronic states. rev-vdW-DF2's also tested for a magnet, and the other methods have spin only where it found one. Wavenumbers are with the slab held still, so by the reduced mass the stretch of a bond to one of its atoms is too low, by up to about half where that atom is much the lighter. Reactants and products are each at their lowest found, and apart, from runs that aren't among those timed here. Atoms count as bonded within 1.22 times the sum of their covalent radii plus 0.1 Å, and hollows of different stacking aren't told apart.", "search": "The learned potential PET-MAD began 18 scans and 40 guesses with the bonds half made, and refined the lowest, which it also tried at 24 other places. Another learned potential climbed from 32 copies of the lowest tops. DFT tried 2 of the lowest paths, and a lower one may exist. Moves between sites and conformers are taken to be faster than the step. One calculator jumped between all these structures, which is the likely cause of any warning on its trajectory's energy.", "known_errors": ["Against 15 barriers of small molecules on Ru, Rh, Ir and NiAl, derived from measurements (three are those of functionals that match molecular beams, one of them RPBE), the mean absolute error was 0.41 eV (46% of the mean size) in rev-vdW-DF2, 0.50 (55%) in r²SCAN+rVV10, 0.35 (39%) in optB88-vdW and 0.16 (18%) in RPBE. On average rev-vdW-DF2 put the 7 from the gas 0.56 eV (77%) too low, the 5 splittings on the surface 0.29 eV (31%) too low and the 3 recombinations 0.28 eV (22%) too high. In rev-vdW-DF2, 29 differences between them of over 0.2 eV (0.87 on average) were 58% off, and 86% had the right sign. So rev-vdW-DF2 missed our pass mark (0.2 eV and 25%, with differences under 50% off and 85% right in sign). RPBE met it. Trends between faces are barely tested. No measured case had a halogen, a precursor or a large ligand, or was on Mo or a silicide.", "A random 162 steps were searched again on PET-MAD alone, about three times as hard and from another seed. In rev-vdW-DF2 its top was over 0.1 eV lower (about 14% of a typical barrier) in 24, and that much higher in 11. Only 10 of the lower ones were converged saddles that lead to the products, and those were at most 0.5 eV lower.", "As a test of the program alone, VASP made r²SCAN+rVV10 single points on the same structures for 1099 steps of smaller fragments without spin. Its barriers differed from our DFT code's by a mean 0.004 eV (0.6% of their mean size), and by at most 0.03."], "outcome": "The top is a saddle that was converged on DFT's forces, with a negative curvature along its mode. DFT relaxations from its two sides gave the structures before and after it. Those could stop at 0.05 eV/Å, so either may be a shelf and no true minimum.", "top_above_the_reactants_eV": {"rev-vdW-DF2": 0.14, "r²SCAN+rVV10": 0.21, "optB88-vdW": 0.13, "RPBE": 0.15, "range": "0.08 eV, 51% of their mean size (0.08 eV without RPBE)"}, "reaction_energy_eV": {"rev-vdW-DF2": -0.56, "r²SCAN+rVV10": -0.68, "optB88-vdW": -0.57, "RPBE": -0.64, "range": "0.12 eV, 20% of their mean size (0.12 eV without RPBE)", "signs": "agree"}, "rates": {"about": "By transition-state theory, at kT/h over the highest in free energy of the top and the two sides, with no tunnelling, diffusion or count of equivalent paths. Where two fragments meet, a constant is per site, and is to be multiplied by both coverages. The adsorbate's atoms vibrate harmonically on a rigid slab, with imaginary modes and those under 50 cm⁻¹ raised to that, which understates the entropy of what is loosely bound.", "°C": [200, 300, 400], "forward": {"rev-vdW-DF2_zero_point_change_to_the_top_eV": -0.07, "rev-vdW-DF2_prefactor_over_the_top_at_300_°C_per_s": "2.0e+12", "log10_rate_constant_per_s": {"rev-vdW-DF2": [11.6, 11.7, 11.8], "r²SCAN+rVV10": [10.9, 11.1, 11.3], "optB88-vdW": [11.7, 11.8, 11.9], "RPBE": [11.5, 11.6, 11.7], "range": [0.8, 0.7, 0.6], "range_without_RPBE": [0.8, 0.7, 0.6]}}, "backward": {"rev-vdW-DF2_zero_point_change_to_the_top_eV": -0.06, "rev-vdW-DF2_prefactor_over_the_top_at_300_°C_per_s": "4.4e+11", "log10_rate_constant_per_s": {"rev-vdW-DF2": [5.0, 6.1, 6.9], "r²SCAN+rVV10": [2.9, 4.4, 5.4], "optB88-vdW": [5.0, 6.1, 6.9], "RPBE": [4.0, 5.3, 6.2], "range": [2.1, 1.7, 1.5], "range_without_RPBE": [2.1, 1.7, 1.5]}}}, "in_rev-vdW-DF2": {"apart": {"H2O*": "O to 1 Si", "O*": "O to 2 Si", "OH*": "O to 1 Si"}, "along_the_path": {"before": {"eV_against_the_top_on_the_structures_mesh": -0.1, "parting_O1–H2_Å": 1.01, "forming_H2–O4_Å": 1.83, "bonded": "O to 1 Si; O to 2 Si"}, "top": {"eV_against_the_top_on_the_structures_mesh": 0.0, "parting_O1–H2_Å": 1.21, "forming_H2–O4_Å": 1.28, "bonded": "O to 1 Si; O to 2 Si"}, "after": {"eV_against_the_top_on_the_structures_mesh": -0.8, "parting_O1–H2_Å": 1.84, "forming_H2–O4_Å": 0.99, "bonded": "O to 1 Si (×2)"}}, "at_the_top": {"bonds_to_the_slab_Å": {"O1–Si(s)": [1.85], "O4–Si(s)": [1.77, 1.85]}, "own_bonds_Å": {"O1–H2": 1.21, "O1–H3": 0.98}, "bader_charge_e": -1.65, "bader_charges_e": {"O1": -1.31, "H2": 0.61, "H3": 0.58, "O4": -1.53}, "work_function_eV": {"clean": 5.01, "with_it": 4.59}, "largest_move_of_a_slab_atom_Å": 0.71, "wavenumbers_cm-1": "828i 157 229 340 439 495 497 655 906 1175 1578 3603", "structure_Å": "O1 0.00 0.00 1.61; H2 0.22 -1.18 1.44; H3 -0.71 0.12 2.27; O4 0.67 -2.31 1.05; Si(s) -0.47 0.83 0.03; Si(s) 1.83 -1.68 -0.13; Si(s) -0.37 -3.47 0.06"}}, "run_times": ["a search for a fragment's poses with the learned potential PET-MAD (83 atoms): 183 s on 16 vCPUs (AMD EPYC).", "a search for a step's saddles with the learned potential PET-MAD (84 atoms): 1,423 s on 16 vCPUs (AMD EPYC).", "rev-vdW-DF2 search for a saddle and its ends in our DFT code, with the learned potential PET-MAD choosing the steps (84 atoms): 1,337 s on 16 vCPUs (AMD EPYC).", "rev-vdW-DF2 relaxation of a slab in our DFT code (80 atoms): 40 s on 16 vCPUs (Intel Xeon).", "rev-vdW-DF2 single point on a slab in our DFT code, with a search for lower electronic states, 3 runs (80 to 84 atoms): 25 to 481 s each on 16 vCPUs (AMD EPYC, Intel Xeon).", "r²SCAN+rVV10 single point on a slab in our DFT code, with a search for lower electronic states, 2 runs (80 to 84 atoms): 107 to 243 s each on 16 vCPUs (AMD EPYC, Intel Xeon).", "optB88-vdW single point on a slab in our DFT code, with a search for lower electronic states, 2 runs (80 to 84 atoms): 40 to 48 s each on 16 vCPUs (AMD EPYC, Intel Xeon).", "RPBE single point on a slab in our DFT code, with a search for lower electronic states, 2 runs (80 to 84 atoms): 28 to 42 s each on 16 vCPUs (AMD EPYC).", "searches for saddles and their ends with a learned potential, and not DFT (84 atoms): 34 s on one shared H100.", "rev-vdW-DF2 force constants of an adsorbate by finite differences in our DFT code (84 atoms): 1,010 s on 16 vCPUs (Intel Xeon)."]}